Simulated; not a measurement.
{"formula": "GaCl3", "space_group": "C2/m", "property": "a structure, formation energy and energy above competing phases from up to four learned potentials", "method": {"name": "a look by learned potentials, starting from the crystal as relaxed in r²SCAN+rVV10", "program": "UPET 0.3.1; MACE 0.3.16; ASE 3.30", "run_in": "the learned potential PET-MAD", "as_run": ["Learned potentials relaxed the crystal again, with its symmetry kept, so the structure and all values here come from their relaxations and not from DFT's. They give no moments and no gap. This is PET-MAD's structure."], "in_general": "Up to four learned potentials, and not DFT, relax the crystal, its elements and its likeliest competing phases: PET-MAD 1.6 and PET-OMATPES, which learned r²SCAN, and PET-OMat and MACE-MPA-0, which learned PBE. The first that suits it gives the values. None has dispersion or tells magnetic orders apart. For nine in ten dense, nonmagnetic crystals, volume was within 1% of r²SCAN's, and energy above competing phases within 25 meV per atom. ASE relaxes each structure, and our own scripts compare their energies. A gas is taken as a solid, with a fixed correction to r²SCAN's gas in the potentials that learned that functional.", "caveats": ["This crystal's bonds form no network in three dimensions. If its parts are held together only weakly, the volume can be far off, since the energy then changes little with the gaps between them and no potential has dispersion."]}, "notes": ["potential | learned from | space group | volume (Å³ per atom) | formation energy (eV per atom) | height above the lowest mixture (meV per atom) | height above the formula's lowest other listed structure (meV per atom)", "Fixed settings of the potentials' relaxations of a crystal and its competing phases, unless a run says otherwise: BFGS moves the atoms and the cell together, in steps of up to 0.15 Å, until the forces are under 0.003 eV/Å or ten energies in a row lie within 0.04 meV per atom. It stops after 300 steps, or fewer in a cell of over 20 atoms, and has then settled only if its energy moved by under 2 meV per atom in the last fifth of those steps."], "caution": "Some of these results are doubtful; see the notes after them.", "structure": {"cell": {"a": 11.947, "b": 6.742, "c": 6.959, "beta": 125.78}, "sites": [["Ga", "4i", 0.1599, 0, 0.2322], ["Cl", "4g", 0, 0.2414, 0], ["Cl", "4i", 0.1937, 0, 0.5682], ["Cl", "4i", 0.3231, 0, 0.1965]], "relaxed_in": "r²SCAN+rVV10", "starting_structure": "a measured one from the Crystallography Open Database"}, "values": {"volume_in_a_learned_potential_at_its_own_relaxed_structure_in_Å³_per_atom": 30.68, "formation_energy_in_a_learned_potential_at_its_own_relaxed_structures_in_eV_per_atom": -1.315, "energy_above_competing_phases_in_a_learned_potential_at_its_own_relaxed_structures_in_meV_per_atom": -262}, "notes_on_the_results": {"notes": ["Learned potentials relaxed the crystal again, with its symmetry kept, so the structure and all values here come from their relaxations and not from DFT's. They give no moments and no gap. This is PET-MAD's structure.", "Relaxed GaCl₃: space group C2/m, 8 atoms in the primitive cell, 30.68 Å³ per atom, 2.38 g/cm³", "{\"group\": \"C2/m\", \"cell\": {\"a\": 12.333, \"b\": 6.923, \"c\": 7.128, \"beta\": 126.24}, \"sites\": [[\"Ga\", \"4i\", 0.1573, 0, 0.2276], [\"Cl\", \"4g\", 0, 0.2357, 0], [\"Cl\", \"4i\", 0.1947, 0, 0.5599], [\"Cl\", \"4i\", 0.3138, 0, 0.1879]]}", "Neighbours: Ga has 4 Cl (1 at 2.11, 1 at 2.13 and 2 at 2.31 Å) [GaCl₄ tetrahedron, angles 90 to 122°]. Cl1 has 2 Ga at 2.31 Å (90° apart). Cl2 has 1 Ga at 2.13 Å. Cl3 has 1 Ga at 2.11 Å. The shortest Ga–Ga distance is 3.27 Å.", "The strongest bonds, judged by their lengths, form separate Ga₂Cl₆ groups, and the shortest contact between those is Cl–Cl at 3.66 Å.", "PET-MAD | r²SCAN | C2/m | 30.68 | −1.315 | −262 | −6", "PET-OMATPES | r²SCAN | C2/m | 30.87 | −1.307 | −266 | −6", "PET-OMat | PBE | C2/m | 36.06 | −1.102 | −223 | −3", "MACE-MPA-0 | PBE | C2/m | 35.48 | −1.114 | −228 | −3", "Each potential's energies are on its own scale. It relaxed the elements too, and the listed phases that were likeliest to compete: one compound of another formula and one other structure of this formula. In PET-MAD the energy above these competing phases is −262 meV per atom, which is the height above the mixture.", "In each potential, the lowest mixture is 83% Ga₃Cl₇ (from the Materials Project, space group Pna2_1) and 17% elemental Cl (based on a solid in space group Cmce), by atoms. In each potential, the formula's lowest other listed structure is GaCl₃ (structure by analogy, space group P2_1/c).", "In PET-OMat and MACE-MPA-0, which learned PBE, the volume is at least 14% larger than in PET-MAD and PET-OMATPES, which learned r²SCAN, where about 2% is usual. This crystal's bonds form no network in three dimensions. If its parts are held together only weakly, the volume can be far off, since the energy then changes little with the gaps between them and no potential has dispersion.", "Relaxing the crystal took 25 steps in PET-MAD, 21 steps in PET-OMATPES (from PET-MAD's result), 34 steps in PET-OMat and 31 steps in MACE-MPA-0."]}, "run_times": {"this_calculation": ["The learned potentials MACE-MPA-0, PET-MAD, PET-OMat and PET-OMATPES, relaxation in each, 9 runs: from 19 s (4 atoms) to 99 s (40 atoms) on 4 vCPUs, summing to 6.1 min."]}}